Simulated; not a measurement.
{"material": "amorphous Si₀.₆Ta₀.₄O₁.₆N₀.₄ on monolayer MoTe₂", "family": "amorphous insulators on monolayer channels", "design": {"channel": "MoTe2", "host": "Si", "guest": "Ta", "share": 0.4, "nitrogen": 0.2}, "what": "one periodic stack of amorphous Si₀.₆Ta₀.₄O₁.₆N₀.₄ and monolayer MoTe₂, with two interfaces", "formula": "Mo12Ta20H8N20O84Si30Te24", "method": "A stack is periodic, with one perfect trigonal prismatic sheet of 12 formula units between the two faces of a film of the insulator. The film was melted and quenched alone by the learned potential PET-MAD, with every mass set to 25 u, and four hydrogens on each face, which extra anions balance (two H₂O in an oxide). Restraints kept it within 21 Å, the anions apart, and each hydrogen on an anion near its face. That potential, with D3's dispersion, laid the sheet on the film and set the stack's height. Then r²SCAN+rVV10 relaxed its atoms for up to about eight steps at Γ, and r²SCAN at one other k-point lined up the sheet and the film's middle by the potentials at their atoms. The insulator's edges are medians over 6 cells of the glass alone, which PET-MAD quenched and r²SCAN relaxed. They are from PBE0 with 1/ε∞ of exact exchange, in one snapshot of PET-MAD's zero-point and 300 K vibrations. The sheet is cut from the 2H crystal, as r²SCAN+rVV10 relaxes that. Its edges are the free sheet's in HSE06, each moved as spin–orbit coupling moves r²SCAN's. The code is our DFT code, but for the crystal, the spin–orbit shifts and the glass's ε∞, which are VASP's.", "check_against_measurements": {"summary": "This method failed its check, against 20 barriers for holes by photoemission on MoS₂ and WS₂ of one or more layers. A change of insulator was 1.31 eV off (root mean square), where 0.5 was allowed and predicting no change gives 1.28. The values were 1.0 eV off, and the worst, one each of TiO₂ and ZnO, 2.5 eV. Three changes of channel on silica were 0.95 eV off, against 0.57. Six conduction edges by internal photoemission were from 0.4 eV too low to 1.4 eV too high. These figures are from before hydrogen was tethered to the anions in the melt. The channel's gap, which the barrier for electrons subtracts, is unchecked, as are the density, the permittivity and the bonds.", "properties": {}}, "caveats": ["The barriers rest on the dipoles of the film's faces, which the potential and the assumed amount of hydrogen set, and the standard errors leave that out. The potential feels no long-range field, and nothing keeps a film unpolarised. So a stack's barriers are for the film's middle, between faces whose own can differ by 2 eV. An insulator that is grown on a sheet may meet it quite differently, and its screening of the sheet's gap isn't included.", "A stack has a gap if r²SCAN gives it over 0.3 eV at its one k-point. The others are averaged in, and the mean is unsound if they are the majority.", "By our own rule, a cell is partly crystallised if its cations' strongest Bragg peak is over half a perfect crystal's. Glassy ones have 0.15 to 0.4 of it, and some lie between.", "The hybrid's gaps of these glasses can miss those of real films by about 2 eV either way. Silica's is 9.9 eV against a measured 8.9 (Afanas'ev and Stesmans, 2000).", "The quick quench leaves defects in some films, such as molecules of water, or silicon with under four anions."], "against_photoemission": "This very pair wasn't compared. In the check's SiO₂ on multilayer MoTe₂, the insulator's conduction edge over the channel's valence edge is 0.28 eV below one group's measured value. Nitrogen moves the valence edge, and this design may miss by another amount.", "this_stack": {"electron_barrier_ev": 1.142, "hole_barrier_ev": 2.947, "r2scan_gap_at_one_k_point_ev": 1.067}, "mean_of_all_stacks": {"electron_barrier_ev": 0.957, "hole_barrier_ev": 3.138, "percent_with_a_gap": 93.75}, "partly_crystallised": false, "strongest_bragg_peak_of_the_cations": 0.151, "closest_pair_across_without_hydrogen": {"atoms": "Te–O", "angstrom": 3.0}, "hydrogens_on_no_anion": 0, "oxygens_with_two_or_more_hydrogens": 1, "silicons_with_under_four_anions": 0, "quench_ps": 14.4, "structure_from_learned_potential": {"lattice_angstrom": [[12.271, 0.0, 0.0], [-6.135, 10.627, 0.0], [0.0, 0.0, 27.561]], "sites_fractional": [["Mo", 0.1702, 0.6659, 0.0593], ["Te", 0.8376, 0.3331, 0.9938], ["Te", 0.8374, 0.3331, 0.1241], ["Mo", 0.3368, 0.9997, 0.0597], ["Te", 0.0047, 0.6667, 0.9936], ["Te", 0.0041, 0.6664, 0.1246], ["Mo", 0.1713, 0.1664, 0.0594], ["Te", 0.8373, 0.8325, 0.9943], ["Te", 0.8375, 0.8334, 0.1245], ["Mo", 0.3376, 0.4998, 0.0596], ["Te", 0.0045, 0.1664, 0.9942], ["Te", 0.0043, 0.1666, 0.1243], ["Mo", 0.5052, 0.8329, 0.0605], ["Te", 0.1713, 0.4999, 0.994], ["Te", 0.1705, 0.4997, 0.1245], ["Mo", 0.5043, 0.3337, 0.059], ["Te", 0.1707, 0.9991, 0.994], ["Te", 0.1702, 0.9995, 0.1247], ["Mo", 0.6706, 0.6665, 0.0597], ["Te", 0.3372, 0.3331, 0.994], ["Te", 0.3377, 0.3329, 0.1245], ["Mo", 0.8375, 0.9998, 0.0593], ["Te", 0.5039, 0.6667, 0.9944], ["Te", 0.5039, 0.6654, 0.1252], ["Mo", 0.6707, 0.1664, 0.059], ["Te", 0.3405, 0.8347, 0.9962], ["Te", 0.3357, 0.8316, 0.1247], ["Mo", 0.8377, 0.5002, 0.0592], ["Te", 0.5036, 0.1659, 0.994], ["Te", 0.5031, 0.166, 0.1235], ["Mo", 0.0042, 0.8328, 0.0594], ["Te", 0.6712, 0.5004, 0.9942], ["Te", 0.6706, 0.4996, 0.1245], ["Mo", 0.0042, 0.3334, 0.0592], ["Te", 0.67, 0.9985, 0.9943], ["Te", 0.6717, 0.0006, 0.1245], ["O", 0.5318, 0.4309, 0.5311], ["Si", 0.9819, 0.7164, 0.8202], ["Ta", 0.5818, 0.1083, 0.2557], ["Ta", 0.0291, 0.7057, 0.3729], ["O", 0.1388, 0.3224, 0.4067], ["O", 0.4714, 0.7328, 0.3315], ["O", 0.4065, 0.8877, 0.3809], ["Ta", 0.5606, 0.6715, 0.3704], ["O", 0.4352, 0.7868, 0.6673], ["O", 0.1944, 0.641, 0.7228], ["Ta", 0.8202, 0.7102, 0.5475], ["Si", 0.171, 0.7394, 0.8498], ["O", 0.3765, 0.1907, 0.5642], ["N", 0.2655, 0.0149, 0.4853], ["O", 0.6941, 0.1702, 0.7797], ["O", 0.8215, 0.5629, 0.5632], ["O", 0.0571, 0.9688, 0.6692], ["Si", 0.8377, 0.1496, 0.3033], ["Si", 0.3472, 0.6922, 0.6244], ["O", 0.9393, 0.6829, 0.7643], ["Si", 0.8148, 0.0968, 0.5261], ["O", 0.7514, 0.0291, 0.3387], ["Si", 0.5794, 0.8787, 0.6823], ["O", 0.3281, 0.6021, 0.8467], ["O", 0.5808, 0.9702, 0.7253], ["N", 0.6772, 0.8319, 0.4062], ["Ta", 0.0916, 0.3175, 0.7273], ["O", 0.1593, 0.788, 0.5268], ["Ta", 0.385, 0.4301, 0.6471], ["O", 0.4033, 0.7599, 0.5725], ["O", 0.1727, 0.4911, 0.3351], ["Si", 0.6797, 0.6957, 0.6544], ["Ta", 0.039, 0.1706, 0.4445], ["Si", 0.7946, 0.0827, 0.6371], ["O", 0.7182, 0.366, 0.3355], ["O", 0.8769, 0.2851, 0.3274], ["O", 0.0693, 0.1524, 0.7258], ["Si", 0.2317, 0.4112, 0.3625], ["O", 0.7648, 0.7535, 0.6058], ["O", 0.6495, 0.444, 0.8692], ["O", 0.8312, 0.3935, 0.5045], ["Ta", 0.6891, 0.5836, 0.8269], ["N", 0.658, 0.7951, 0.6929], ["O", 0.3128, 0.1298, 0.8299], ["Ta", 0.2906, 0.6635, 0.3444], ["O", 0.8597, 0.3354, 0.8408], ["O", 0.7733, 0.6814, 0.6972], ["O", 0.376, 0.9808, 0.5678], ["N", 0.1287, 0.8502, 0.8337], ["Si", 0.5641, 0.0823, 0.7509], ["O", 0.8562, 0.689, 0.8509], ["N", 0.9634, 0.5666, 0.6768], ["N", 0.9419, 0.5277, 0.3811], ["O", 0.9626, 0.1734, 0.5036], ["Si", 0.4811, 0.0403, 0.3757], ["Ta", 0.8639, 0.3708, 0.6646], ["Si", 0.8065, 0.7056, 0.2941], ["O", 0.3096, 0.238, 0.39], ["Si", 0.558, 0.2733, 0.6734], ["N", 0.6157, 0.2798, 0.2354], ["Ta", 0.6099, 0.473, 0.4649], ["O", 0.8814, 0.8421, 0.2646], ["O", 0.8915, 0.917, 0.7387], ["N", 0.7686, 0.5144, 0.4512], ["N", 0.3739, 0.8582, 0.4835], ["Si", 0.8355, 0.2909, 0.7848], ["O", 0.3136, 0.2786, 0.4901], ["N", 0.7479, 0.1239, 0.2519], ["O", 0.2879, 0.0401, 0.6425], ["Ta", 0.8241, 0.544, 0.7203], ["O", 0.3857, 0.0837, 0.3925], ["Ta", 0.616, 0.3857, 0.2892], ["O", 0.1687, 0.7165, 0.3331], ["O", 0.6887, 0.6986, 0.3266], ["O", 0.4524, 0.6776, 0.7723], ["O", 0.5634, 0.8073, 0.856], ["Si", 0.1238, 0.6695, 0.6775], ["Ta", 0.0816, 0.8952, 0.4608], ["N", 0.8241, 0.3254, 0.4213], ["Si", 0.39, 0.3179, 0.5415], ["O", 0.2341, 0.6181, 0.5111], ["O", 0.5318, 0.1833, 0.6254], ["Si", 0.1145, 0.6382, 0.5164], ["N", 0.6991, 0.6692, 0.4998], ["O", 0.4775, 0.979, 0.2199], ["O", 0.1826, 0.4434, 0.775], ["Si", 0.4768, 0.6685, 0.8328], ["O", 0.8375, 0.3653, 0.5983], ["O", 0.9536, 0.778, 0.4169], ["O", 0.7632, 0.9443, 0.5151], ["Ta", 0.6757, 0.2221, 0.4612], ["O", 0.9568, 0.1318, 0.2864], ["O", 0.2245, 0.0101, 0.7359], ["Si", 0.3801, 0.7358, 0.5142], ["O", 0.3185, 0.7345, 0.2672], ["O", 0.5333, 0.1726, 0.7173], ["Si", 0.3007, 0.9197, 0.5178], ["Ta", 0.9988, 0.0045, 0.2988], ["O", 0.3672, 0.5356, 0.3761], ["Si", 0.2972, 0.2295, 0.3303], ["O", 0.2451, 0.328, 0.3205], ["Si", 0.8866, 0.4787, 0.4464], ["O", 0.3289, 0.361, 0.5856], ["O", 0.2553, 0.3711, 0.6933], ["O", 0.6028, 0.1019, 0.4099], ["O", 0.2331, 0.7318, 0.9003], ["O", 0.7089, 0.7272, 0.7861], ["Ta", 0.6606, 0.7975, 0.4783], ["N", 0.1704, 0.0868, 0.3092], ["O", 0.9279, 0.7164, 0.3218], ["O", 0.2765, 0.6769, 0.4116], ["O", 0.6904, 0.4999, 0.7718], ["O", 0.3499, 0.5635, 0.6314], ["O", 0.4427, 0.0118, 0.7874], ["O", 0.9683, 0.8336, 0.519], ["O", 0.844, 0.1266, 0.5833], ["Si", 0.7586, 0.7888, 0.7348], ["O", 0.0265, 0.5527, 0.5602], ["N", 0.1718, 0.8251, 0.4197], ["Si", 0.1803, 0.9562, 0.681], ["O", 0.6534, 0.9647, 0.6357], ["O", 0.5249, 0.0737, 0.3192], ["O", 0.907, 0.9442, 0.3562], ["O", 0.029, 0.6193, 0.8414], ["O", 0.0258, 0.3748, 0.6793], ["O", 0.8558, 0.4058, 0.7483], ["N", 0.0876, 0.0506, 0.4429], ["O", 0.8784, 0.083, 0.4164], ["O", 0.7896, 0.192, 0.6694], ["O", 0.4583, 0.326, 0.6701], ["O", 0.0242, 0.5883, 0.469], ["Si", 0.3947, 0.0993, 0.6004], ["O", 0.5678, 0.5497, 0.4116], ["Si", 0.3058, 0.8196, 0.4266], ["Si", 0.876, 0.466, 0.5553], ["Ta", 0.2794, 0.9956, 0.7979], ["N", 0.5346, 0.2751, 0.4597], ["Si", 0.9789, 0.0218, 0.6985], ["Si", 0.843, 0.3739, 0.3626], ["N", 0.7121, 0.3969, 0.6786], ["O", 0.9414, 0.2571, 0.767], ["O", 0.5374, 0.5825, 0.8468], ["O", 0.1461, 0.8114, 0.681], ["Si", 0.7957, 0.9653, 0.3803], ["O", 0.2053, 0.6684, 0.631], ["N", 0.4501, 0.3017, 0.3072], ["O", 0.7225, 0.5638, 0.2697], ["O", 0.891, 0.0454, 0.6619], ["Ta", 0.2787, 0.6204, 0.7772], ["N", 0.4932, 0.7177, 0.4892], ["O", 0.2685, 0.7552, 0.807], ["O", 0.56, 0.5631, 0.6444], ["Ta", 0.355, 0.1734, 0.4457], ["N", 0.7077, 0.1295, 0.5051], ["H", 0.7701, 0.0822, 0.2248], ["H", 0.6875, 0.3228, 0.2109], ["H", 0.2543, 0.7563, 0.2608], ["H", 0.3964, 0.8046, 0.2546], ["H", 0.2812, 0.6891, 0.8943], ["H", 0.8194, 0.3799, 0.8529], ["H", 0.5451, 0.8712, 0.8455], ["H", 0.5728, 0.364, 0.8706]]}, "structure_after_r2scan": {"lattice_angstrom": [[12.271, 0.0, 0.0], [-6.135, 10.627, 0.0], [0.0, 0.0, 27.561]], "sites_fractional": [["Mo", 0.1673, 0.6705, 0.0599], ["Te", 0.8352, 0.3388, 0.9951], ["Te", 0.8356, 0.3393, 0.125], ["Mo", 0.3343, 0.006, 0.0609], ["Te", 0.0021, 0.6722, 0.9943], ["Te", 0.0021, 0.672, 0.1255], ["Mo", 0.1684, 0.1715, 0.0604], ["Te", 0.8352, 0.8383, 0.995], ["Te", 0.8358, 0.8391, 0.1253], ["Mo", 0.3352, 0.5058, 0.0606], ["Te", 0.0029, 0.1723, 0.9947], ["Te", 0.0025, 0.1721, 0.1258], ["Mo", 0.5035, 0.8384, 0.0616], ["Te", 0.1689, 0.505, 0.9946], ["Te", 0.1683, 0.5053, 0.1257], ["Mo", 0.5027, 0.3398, 0.0602], ["Te", 0.1687, 0.0053, 0.9949], ["Te", 0.1674, 0.0049, 0.1261], ["Mo", 0.668, 0.6719, 0.0606], ["Te", 0.3353, 0.3392, 0.9952], ["Te", 0.3356, 0.3387, 0.1256], ["Mo", 0.8368, 0.0063, 0.06], ["Te", 0.5018, 0.6725, 0.9953], ["Te", 0.5018, 0.671, 0.1266], ["Mo", 0.6681, 0.1715, 0.0603], ["Te", 0.3385, 0.8411, 0.9971], ["Te", 0.3327, 0.8364, 0.1254], ["Mo", 0.8355, 0.5066, 0.0601], ["Te", 0.5015, 0.172, 0.995], ["Te", 0.5008, 0.1721, 0.1248], ["Mo", 0.0024, 0.8385, 0.0602], ["Te", 0.669, 0.5068, 0.9951], ["Te", 0.6689, 0.5057, 0.1257], ["Mo", 0.0028, 0.3385, 0.0602], ["Te", 0.6684, 0.0046, 0.9952], ["Te", 0.6708, 0.0059, 0.1254], ["O", 0.5268, 0.4345, 0.5302], ["Si", 0.9839, 0.7181, 0.8203], ["Ta", 0.5783, 0.1071, 0.2561], ["Ta", 0.0269, 0.7022, 0.3745], ["O", 0.1378, 0.3219, 0.4059], ["O", 0.4719, 0.7339, 0.3325], ["O", 0.4096, 0.8912, 0.382], ["Ta", 0.5617, 0.6725, 0.37], ["O", 0.436, 0.7841, 0.6654], ["O", 0.197, 0.6373, 0.7195], ["Ta", 0.8198, 0.7058, 0.5478], ["Si", 0.1722, 0.7375, 0.8487], ["O", 0.3906, 0.1943, 0.5626], ["N", 0.2644, 0.0117, 0.4865], ["O", 0.6956, 0.1682, 0.7789], ["O", 0.8206, 0.5572, 0.5623], ["O", 0.0558, 0.9641, 0.6682], ["Si", 0.836, 0.146, 0.3027], ["Si", 0.3492, 0.6892, 0.6224], ["O", 0.9439, 0.6826, 0.7638], ["Si", 0.8121, 0.0985, 0.5251], ["O", 0.7523, 0.0265, 0.339], ["Si", 0.5791, 0.8769, 0.6818], ["O", 0.3299, 0.604, 0.8445], ["O", 0.5773, 0.9674, 0.7247], ["N", 0.6816, 0.8304, 0.406], ["Ta", 0.0912, 0.3152, 0.727], ["O", 0.1618, 0.7855, 0.5285], ["Ta", 0.3853, 0.4273, 0.6474], ["O", 0.4077, 0.7552, 0.5704], ["O", 0.1724, 0.4904, 0.3349], ["Si", 0.6802, 0.694, 0.6546], ["Ta", 0.0412, 0.1722, 0.445], ["Si", 0.7947, 0.081, 0.6363], ["O", 0.7184, 0.3643, 0.3373], ["O", 0.8754, 0.2814, 0.3271], ["O", 0.0721, 0.1512, 0.7235], ["Si", 0.2324, 0.4108, 0.3621], ["O", 0.7635, 0.7506, 0.6055], ["O", 0.653, 0.4475, 0.8695], ["O", 0.8381, 0.391, 0.5045], ["Ta", 0.6903, 0.5842, 0.8273], ["N", 0.6584, 0.794, 0.6928], ["O", 0.3082, 0.1299, 0.8257], ["Ta", 0.2897, 0.6626, 0.344], ["O", 0.8642, 0.3295, 0.8405], ["O", 0.7749, 0.6809, 0.6972], ["O", 0.3792, 0.9792, 0.5681], ["N", 0.1311, 0.8495, 0.8327], ["Si", 0.5639, 0.0805, 0.7514], ["O", 0.8581, 0.6927, 0.8498], ["N", 0.965, 0.5648, 0.6754], ["N", 0.9427, 0.5238, 0.3825], ["O", 0.9591, 0.1744, 0.5027], ["Si", 0.4812, 0.0436, 0.3765], ["Ta", 0.8633, 0.3687, 0.6648], ["Si", 0.8059, 0.7041, 0.2939], ["O", 0.3069, 0.2384, 0.39], ["Si", 0.5588, 0.2712, 0.6742], ["N", 0.6191, 0.2821, 0.2365], ["Ta", 0.6064, 0.4697, 0.4642], ["O", 0.8841, 0.8382, 0.2641], ["O", 0.8925, 0.917, 0.7381], ["N", 0.7627, 0.5006, 0.4513], ["N", 0.3739, 0.856, 0.4833], ["Si", 0.8371, 0.2877, 0.7844], ["O", 0.3058, 0.2731, 0.4917], ["N", 0.7432, 0.1191, 0.2525], ["O", 0.2868, 0.0416, 0.6404], ["Ta", 0.8272, 0.543, 0.7211], ["O", 0.3817, 0.0824, 0.3935], ["Ta", 0.6178, 0.386, 0.2901], ["O", 0.166, 0.7149, 0.3344], ["O", 0.6877, 0.7017, 0.3252], ["O", 0.4514, 0.6712, 0.7693], ["O", 0.5668, 0.8072, 0.8521], ["Si", 0.1261, 0.667, 0.675], ["Ta", 0.0811, 0.8933, 0.4623], ["N", 0.8287, 0.3218, 0.4217], ["Si", 0.3885, 0.3159, 0.5416], ["O", 0.2341, 0.6152, 0.51], ["O", 0.5337, 0.1794, 0.6268], ["Si", 0.1156, 0.6364, 0.5169], ["N", 0.7023, 0.6704, 0.4991], ["O", 0.4739, 0.9784, 0.2205], ["O", 0.1773, 0.4398, 0.7756], ["Si", 0.4779, 0.6675, 0.8302], ["O", 0.837, 0.3613, 0.5983], ["O", 0.952, 0.7723, 0.42], ["O", 0.7582, 0.9455, 0.5144], ["Ta", 0.6772, 0.2297, 0.4619], ["O", 0.9566, 0.1302, 0.2864], ["O", 0.2261, 0.005, 0.7337], ["Si", 0.3809, 0.7323, 0.5121], ["O", 0.3181, 0.7386, 0.2682], ["O", 0.5325, 0.1715, 0.7185], ["Si", 0.302, 0.9175, 0.5183], ["Ta", 0.9997, 0.0032, 0.2972], ["O", 0.3668, 0.5357, 0.3764], ["Si", 0.2976, 0.2289, 0.33], ["O", 0.2483, 0.33, 0.3197], ["Si", 0.8887, 0.4751, 0.4467], ["O", 0.3248, 0.3511, 0.5872], ["O", 0.2592, 0.3741, 0.6945], ["O", 0.6027, 0.1098, 0.4108], ["O", 0.2392, 0.7351, 0.8984], ["O", 0.71, 0.7272, 0.7858], ["Ta", 0.6608, 0.7974, 0.4779], ["N", 0.1701, 0.0862, 0.3092], ["O", 0.921, 0.709, 0.3247], ["O", 0.2773, 0.6781, 0.4112], ["O", 0.6956, 0.5024, 0.7718], ["O", 0.3512, 0.5602, 0.6295], ["O", 0.4445, 0.0108, 0.7887], ["O", 0.9691, 0.8315, 0.521], ["O", 0.8418, 0.1266, 0.5824], ["Si", 0.7598, 0.7885, 0.7346], ["O", 0.0284, 0.5495, 0.5606], ["N", 0.171, 0.8248, 0.4201], ["Si", 0.1805, 0.9534, 0.6788], ["O", 0.6534, 0.9633, 0.6353], ["O", 0.5245, 0.0764, 0.3202], ["O", 0.9111, 0.9435, 0.3555], ["O", 0.0282, 0.619, 0.8419], ["O", 0.0276, 0.3737, 0.679], ["O", 0.859, 0.4047, 0.7484], ["N", 0.0893, 0.0501, 0.4436], ["O", 0.8818, 0.0809, 0.4165], ["O", 0.7912, 0.1901, 0.6692], ["O", 0.4595, 0.3236, 0.6703], ["O", 0.0228, 0.5904, 0.4699], ["Si", 0.3984, 0.0988, 0.6], ["O", 0.5701, 0.5486, 0.4101], ["Si", 0.306, 0.8206, 0.4262], ["Si", 0.8783, 0.4629, 0.5556], ["Ta", 0.2797, 0.9944, 0.7964], ["N", 0.5269, 0.2739, 0.4602], ["Si", 0.9794, 0.0198, 0.6971], ["Si", 0.8432, 0.37, 0.363], ["N", 0.7133, 0.3945, 0.6791], ["O", 0.939, 0.2494, 0.7654], ["O", 0.5367, 0.5807, 0.8451], ["O", 0.1484, 0.8093, 0.6774], ["Si", 0.8003, 0.9643, 0.3798], ["O", 0.2074, 0.6664, 0.6282], ["N", 0.4511, 0.2988, 0.3077], ["O", 0.7217, 0.5633, 0.2697], ["O", 0.8912, 0.0424, 0.6601], ["Ta", 0.2782, 0.6162, 0.7752], ["N", 0.4914, 0.7123, 0.4848], ["O", 0.2635, 0.75, 0.8037], ["O", 0.5608, 0.5604, 0.6454], ["Ta", 0.347, 0.1693, 0.4457], ["N", 0.7041, 0.1324, 0.505], ["H", 0.755, 0.0685, 0.2258], ["H", 0.6972, 0.3277, 0.2147], ["H", 0.2529, 0.7583, 0.2608], ["H", 0.3953, 0.8073, 0.2543], ["H", 0.2855, 0.6905, 0.8929], ["H", 0.8416, 0.388, 0.8537], ["H", 0.5447, 0.8708, 0.8459], ["H", 0.5795, 0.3712, 0.8796]]}, "definitions": "The barrier for holes is the channel's valence edge less the insulator's, and that for electrons is the insulator's conduction edge less the channel's. By our own rule, the glass's valence edge passes over one filled level for every 20 anions, which in oxides usually puts it 0.2 to 0.7 eV under the highest, and with nitrogen can put it further. Its conduction edge passes over up to as many empty levels that are spread over fewer than ten atoms.", "run_times": ["r²SCAN and HSE06 on the channel in our DFT code, 2 runs (3 to 12 atoms): 17 to 235 s each on 16 vCPUs (AMD EPYC, Intel Xeon).", "melt, quench and vibrations of the glass with PET-MAD, 6 runs (105 atoms): 845 to 952 s each on 4 vCPUs (Intel Xeon).", "r²SCAN relaxation of the glass in our DFT code, 6 runs (105 atoms): 141 to 367 s each on 16 vCPUs (AMD EPYC, Intel Xeon).", "levels of the glass in our DFT code, once with HSE06 and twice with dielectric-dependent PBE0, 6 runs (105 atoms): 187 to 433 s each on 16 vCPUs (AMD EPYC, Intel Xeon).", "melt and quench of the film with PET-MAD, 16 runs (162 atoms): 2,442 to 3,248 s each on 4 vCPUs (AMD EPYC).", "relaxation of the sheet on the film with PET-MAD and D3, 16 runs (198 atoms): 333 to 951 s each on 4 vCPUs (AMD EPYC, Intel Xeon).", "r²SCAN+rVV10 relaxation of the stack in our DFT code, 16 runs (198 atoms): 106 to 210 s each on 16 vCPUs (AMD EPYC, Intel Xeon)."]}